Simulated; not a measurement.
{"formula": "Sr2Ga5Ge3", "space_group": "P-4m2", "property": "orbital make-up of the electronic states", "method": {"name": "r²SCAN, with Löwdin's projections of the states", "program": "our DFT code", "known_error": "In our tests on 61 crystals, our DFT code and VASP agreed within 0.05 eV on a centre and 1 point on a share nine times in ten, but another choice of orbitals often changes a share by 10 to 60% of itself, and typically moves a centre by 0.1 eV, or by 0.3 for an early metal's d and 0.7 for a metal's p."}, "notes": ["Our DFT code projects the states on free atoms' orbitals, made orthogonal by Löwdin's method, and our own script averages over energy, so counts and shares are approximate.", "A shell's centre is the mean energy of the middle 80% of its filled states, over all its element's atoms, and its marks are the means around their 10% and 90% points. Its count includes its share of the bonds, so a formally empty shell has one too.", "Energies are from the Fermi level, and states are counted down to −17 eV. A shell may have gaps between its marks, so its centre is a mean and needn't be a level. Weight in a distant band can pull a mark far out, and the centre too.", "Densities of states are of both spins, and are converged to about 5%, except beside narrow peaks and in dips. Those at the Fermi level are averaged over about 0.1 eV, so beside a steep edge they take in its tail.", "The rest of the states lies in shells that aren't named, such as most elements' outer s, or in no orbital, as between the atoms. Most metals' empty p shells aren't projected on, so their neighbours' counts and shares take in part of that weight.", "The empty d shell of Sr is projected on for the shares, and not for the counts.", "The d shell of Sr is wide enough to take in part of the neighbours' states, so its weight at the Fermi level can be too high."], "values": {"filled_shells": {"Ga 4s": {"electrons_per_atom": 1.2, "centre_eV": -6.5, "lower_mark_eV": -10.1, "upper_mark_eV": -1.9}, "Ga 4p": {"electrons_per_atom": 2.2, "centre_eV": -3.61, "lower_mark_eV": -8.9, "upper_mark_eV": -0.8}, "Ge 4s": {"electrons_per_atom": 1.4, "centre_eV": -8.81, "lower_mark_eV": -11.9, "upper_mark_eV": -3.0}, "Ge 4p": {"electrons_per_atom": 2.9, "centre_eV": -3.85, "lower_mark_eV": -8.6, "upper_mark_eV": -1.1}}, "states_at_the_fermi_level_per_eV_per_atom": 0.25, "mean_states_per_eV_per_atom_in_ranges_from_the_fermi_level": {"−1.5 to 0 eV": 0.29, "−0.3 to 0 eV": 0.28, "0 to 0.3 eV": 0.28, "0 to 1.5 eV": 0.41}, "shares_at_the_fermi_level_percent": {"Ga 4p": 39, "Ge 4p": 23, "Sr 4d": 14, "Ga 4s": 12, "Ge 4s": 7, "the rest": 5}, "states_at_the_fermi_level_per_eV_per_atom_of_its_element": {"Sr 4d": 0.17, "Ga 4s": 0.062, "Ga 4p": 0.2, "Ge 4s": 0.058, "Ge 4p": 0.19}}, "structure": {"cell": {"a": 4.672, "c": 9.964}, "sites": [["Sr", "2g", 0, 0.5, 0.2469], ["Ga", "1a", 0, 0, 0], ["Ga", "1b", 0.5, 0.5, 0], ["Ga", "1c", 0.5, 0.5, 0.5], ["Ga", "2g", 0, 0.5, 0.8748], ["Ge", "1d", 0, 0, 0.5], ["Ge", "2g", 0, 0.5, 0.6203]], "relaxed_in": "r²SCAN", "starting_structure": "a calculated one from the Alexandria database"}, "ground_state": {"method": "r²SCAN", "program": "our DFT code", "energy_above_hull_meV_per_atom": 85, "magnetic_order": "none"}, "notes_on_the_results": {"notes": ["Within 1.5 eV of the Fermi level the density of states, per eV and atom and averaged over about 0.1 eV, is highest (0.52) at +1.20 eV. Within 1.5 eV of the Fermi level it is lowest (0.19) at −0.60 eV."]}, "run_times": {"this_property": ["Our DFT code, r²SCAN single point with density of states, 2 runs (10 atoms, 256 k-points, 1,372-point k-mesh for the density of states): 33 to 35 s each on 16 vCPUs (AMD EPYC).", "Of these, the runs added for the analysis of the shells (methods run: r²SCAN) used 8.8 vCPU-minutes.", "Of these, the runs added for the analysis of the Fermi level (methods run: r²SCAN) used 9.3 vCPU-minutes.", "A calculation may also rest on runs that weren't added for it."]}}